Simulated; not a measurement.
{"formula": "ScI3", "space_group": "R-3", "property": "Seebeck coefficient against doping and temperature", "of": {"carriers": "electrons"}, "method": {"name": "Boltzmann equation at a constant relaxation time, on r²SCAN's bands with spin–orbit coupling and without rVV10", "program": "The DFT code and BoltzTraP2 26.3.1", "known_error": "In our only tests with gaps over 1 eV in r²SCAN, on three oxides and TiCoSb, whose gaps reach 2.2 eV, it fell short of all 14 measured coefficients, typically by a third."}, "notes": ["BoltzTraP2 interpolated the bands from 125 k-points that symmetry leaves distinct, and misses further points near the edges by about 2 meV.", "Each mass is that of one parabolic band with as many electrons and the same conductivity or Seebeck coefficient.", "The values without an axis are for grains of all orientations side by side.", "While one sign of carrier conducts, the coefficient depends on how the relaxation time changes with energy, and not on its length. The second set of values has scattering in proportion to the density of states, which in doped crystals missed measurements by more, nearly always falling short, and sometimes had the wrong sign.", "Doping only moves the Fermi level in the static crystal's bands, which is crude at 10²¹ per cm³. Phonon drag and polarons are left out, and whether the crystal can be so doped or so heated isn't calculated.", "The remaining notes are on the crystal's structure and ground state.", "The gap of a halide in r²SCAN+rVV10 is typically 25 to 35% too narrow, by our tests.", "With spin–orbit coupling a gap in r²SCAN+rVV10 is usually too narrow, so it needn't be nearer the real one than the gap without."], "caution": "Some of these results are doubtful; see the notes after them.", "structure": {"cell": {"a": 7.173, "c": 20.402}, "sites": [["Sc", "6c", 0, 0, 0.1664], ["I", "18f", 0.0007, 0.3459, 0.4182]], "relaxed_in": "r²SCAN+rVV10", "starting_structure": "a calculated one from the Materials Cloud three-dimensional crystals database, as copied in the data set Massive Atomic Diversity"}, "values": {"net_doping_per_cm3": [1e+18, 1e+19, 1e+20, 1e+21], "seebeck_coefficient_microvolt_per_K": {"300 K": [-738, -539, -342, -151], "600 K": [-793, -594, -396, -197], "900 K": [-816, -618, -419, -219]}, "seebeck_coefficient_with_scattering_by_density_of_states_microvolt_per_K": {"300 K": [-693, -494, -299, -119], "600 K": [-772, -574, -376, -182], "900 K": [-808, -610, -412, -215]}, "seebeck_coefficient_by_axis_microvolt_per_K": {"a": {"300 K": [-739, -541, -344, -153], "600 K": [-796, -597, -399, -200], "900 K": [-819, -620, -422, -221]}, "c": {"300 K": [-727, -529, -331, -135], "600 K": [-774, -576, -377, -176], "900 K": [-797, -599, -400, -199]}}, "conductivity_over_relaxation_time_1e18_per_ohm_m_s": {"300 K": [0.009, 0.09, 0.88, 7.8], "600 K": [0.0061, 0.061, 0.61, 5.6], "900 K": [0.0046, 0.046, 0.45, 4.2]}, "conductivity_over_relaxation_time_by_axis_1e18_per_ohm_m_s": {"a": {"300 K": [0.012, 0.12, 1.1, 10], "600 K": [0.008, 0.08, 0.8, 7.4], "900 K": [0.0061, 0.061, 0.6, 5.7]}, "c": {"300 K": [0.0038, 0.038, 0.37, 3.2], "600 K": [0.0023, 0.023, 0.22, 2.0], "900 K": [0.0016, 0.016, 0.15, 1.4]}}, "fermi_level_above_the_conduction_band_bottom_eV": {"300 K": [-0.17, -0.11, -0.05, 0.02], "600 K": [-0.39, -0.27, -0.15, -0.02], "900 K": [-0.62, -0.44, -0.26, -0.08]}, "conductivity_mass_in_electron_masses": {"300 K": [3.1, 3.1, 3.2, 3.6], "600 K": [4.6, 4.6, 4.7, 5.1], "900 K": [6.2, 6.2, 6.2, 6.7]}, "seebeck_mass_in_electron_masses": {"300 K": [6.6, 6.6, 6.6, 6.2], "600 K": [5.1, 5.1, 5.0, 4.7], "900 K": [4.1, 4.1, 4.0, 3.8]}, "highest_power_factor_over_relaxation_time_1e10_W_per_m_K2_s": {"300 K": 18, "600 K": 22, "900 K": 20}, "doping_at_that_power_factor_per_cm3": {"300 K": 7e+20, "600 K": 1e+21, "900 K": 1e+21}, "seebeck_coefficient_at_that_power_factor_microvolt_per_K": {"300 K": -178, "600 K": -197, "900 K": -219}, "gap_of_these_bands_eV": 1.98}, "ground_state": {"method": "r²SCAN+rVV10", "program": "dft", "energy_above_hull_meV_per_atom": 0, "magnetic_order": "none"}, "notes_on_the_results": {"notes": ["The bands have a gap of 1.98 eV, against a gap of 2.33 eV without spin–orbit coupling.", "Within 0.3 eV of their bottom, the conduction bands have minima at the zone-boundary point k = (0.5, 0, 0.5) (3 valleys), at a point near k = (0.58, −0.18, 0.27) (6 valleys, 0.06 eV higher) and at a point near k = (0.35, 0.35, 0) (2 valleys, 0.24 eV higher). Here k is in the reciprocal axes of the conventional cell. Valleys with a barrier of under 15 meV between them count as one.", "The highest power factor is sought among the dopings of 10¹⁷ to 10²¹ per cm³ that give the coefficient the carriers' own sign, and leave the Fermi level within 0.5 eV of the gap. At 600 and 900 K it is still rising at one of those limits."]}, "run_times": {"this_property": ["r²SCAN single point, 2 runs (8 atoms): 8 s (50 k-points) and 11 s (162 k-points) on 4 vCPUs (AMD EPYC).", "r²SCAN single point with band energies, 3 runs (8 atoms, 50 k-points): from 12 s (bands at 19 k-points) to 16 s (bands at 41 k-points) on 4 vCPUs (AMD EPYC), summing to 41 s.", "r²SCAN+SOC single point with band energies, 3 runs (8 atoms, 50 k-points): from 10 s (bands at 4 k-points) to 64 s (bands at 131 k-points) on 16 vCPUs, summing to 85 s.", "BoltzTraP2, band interpolation and Boltzmann transport (8 atoms, 11 bands, 125 irreducible k-points): 6 s on 4 vCPUs (AMD EPYC).", "BoltzTraP2, band interpolation and search for valleys (8 atoms, 11 bands, 125 irreducible k-points): 3 s on 4 vCPUs (AMD EPYC).", "Together these used 27 vCPU-minutes."]}}